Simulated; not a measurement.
{"formula": "In3Ga3Bi", "space_group": "R-3", "property": "Bader charges", "method": {"name": "r²SCAN, with Bader's analysis of the density", "program": "our DFT code", "known_error": "In our tests on over 100 crystals, our DFT code's and VASP's mean charges of an element differed by 0.01 e in the median, and by about 0.3 e at most, in perchlorates, where our DFT code's match a calculation with all the electrons."}, "notes": ["A Bader charge is not an oxidation state: in a salt it's usually smaller, and in an alloy it also counts how the atoms share the space.", "Our own script averages the atoms' charges, and gives any maximum of the density on a bond between two like atoms of a non-metal or metalloid to those atoms.", "Electrons between the atoms, as in an electride, count as an atom's unless the density has a maximum there.", "The values leave out spin–orbit coupling."], "structure": {"cell": {"a": 8.384, "c": 16.732}, "sites": [["In", "18f", 0.0321, 0.2429, 0.2388], ["Ga", "18f", 0.0402, 0.2147, 0.0676], ["Bi", "6c", 0, 0, 0.4016]], "relaxed_in": "r²SCAN", "starting_structure": "a calculated one from the Alexandria database"}, "values": {"mean_charges_e": {"In": 0.2, "Ga": -0.13, "Bi": -0.2}, "mean_basin_volumes_Å3": {"In": 25.2, "Ga": 20.9, "Bi": 31.5}}, "ground_state": {"method": "r²SCAN", "program": "our DFT code", "energy_above_hull_meV_per_atom": 118, "magnetic_order": "none"}, "run_times": {"this_property": ["Our DFT code, r²SCAN single point with Bader charges (14 atoms, 324 k-points): 17 s on 16 vCPUs (AMD EPYC)."]}}